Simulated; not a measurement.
{"formula": "AgC2N3", "space_group": "P3_121", "property": "surface energy and band edges", "of": {"face": "(1 0 -1 0)", "termination": "N, with C at 0.39 Å, half a plane of C2N2 at 0.60 Å, N at 1.03 Å, Ag at 1.13 Å and N at 1.68 Å beneath it as cut"}, "method": {"name": "r²SCAN+rVV10 on a slab, with HSE06 for the band edges that are marked so", "program": "dft", "known_error": "In our tests on ten faces, ionisation energies were on average 0.4 eV off in HSE06 and 0.8 in r²SCAN, and up to 1.1 and 1.7 too low (MgO), and seven faces' affinities 0.3 and 0.4 eV off on average, and up to 0.9 and 1.2; the surface energy is untested."}, "notes": ["The band edges are the crystal's own, and leave out the face's states in the gap.", "Layers, chains or molecules can stay where the learned potential left them, with forces under the limit, so the outer atoms' moves are unsure.", "The cut isn't flat, but goes round some atoms.", "The cut breaks no bond between nearest neighbours.", "The slab is bare and stoichiometric. A learned potential (PET-OMat) chose its cut and starting positions, from which r²SCAN+rVV10 relaxed it, with its middle held. A reconstruction may have been missed.", "The remaining notes are on the crystal's structure and ground state.", "The gap in r²SCAN+rVV10 is typically 20 to 30% too narrow, by our tests."], "structure": {"cell": {"a": 3.415, "c": 23.8}, "sites": [["Ag", "3a", 0.3317, 0, "1/3"], ["C", "6c", 0.0747, 0.492, 0.214], ["N", "3b", 0.2866, 0, "5/6"], ["N", "6c", 0.1435, 0.6335, 0.2598]], "relaxed_in": "r²SCAN+rVV10", "starting_structure": "a calculated one from the Materials Project", "slab": {"atoms": 108, "thickness_A": 17.7, "surface_cell": {"a": 3.41, "b": 23.8, "gamma": 90.0}}}, "values": {"surface_energy_J_per_m2": 0.21, "ionisation_energy_eV": 6.76, "electron_affinity_eV": 3.28, "ionisation_energy_hse06_eV": 7.35, "electron_affinity_hse06_eV": 2.98, "gap_at_face_eV": 3.14, "filled_surface_states_above_valence_top_eV": 0.35, "tensile_surface_stress_averaged_over_directions_N_per_m": 0.0, "outer_atoms_move_out_from_slab_middle_A": {"N": -0.02}}, "ground_state": {"method": "r²SCAN+rVV10", "program": "dft", "energy_above_hull_meV_per_atom": 411, "magnetic_order": "none"}, "run_times": {"this_property": ["The learned potential PET-OMat, first guess at the structure, which DFT may not use (18 atoms): 13 s on 4 vCPUs (Intel Xeon).", "The learned potential PET-OMat, screening and relaxations of candidate slabs, 4 runs (at most 128 atoms): from 3.3 min (1 face) to 18 min (15 faces) on 16 vCPUs (AMD EPYC), summing to 28 min.", "r²SCAN+rVV10 relaxation in a fixed cell, 4 runs (cell with vacuum): from 55 s (108 atoms, 3 k-points, 6 steps) to 2.3 min (72 atoms, 5 k-points, 16 steps) on 16 vCPUs (AMD EPYC), summing to 6.1 min.", "r²SCAN+rVV10 single point, 15 runs: from 21 s (72 atoms, 4 k-points, cell with vacuum) to 5.6 min (108 atoms, 48 k-points, cell with vacuum) on 16 vCPUs (AMD EPYC), summing to 25 min.", "r²SCAN+rVV10 single point, 4 runs (18 atoms): from 14 s to 25 s (both of those: 54 k-points) on 4 vCPUs (AMD EPYC), summing to 74 s.", "r²SCAN+rVV10 single point with band energies, 2 runs (cell with vacuum): 1.9 min (108 atoms, 6 k-points, bands at 16 k-points) and 4.3 min (162 atoms, 4 k-points, bands at 14 k-points) on 16 vCPUs.", "r²SCAN+rVV10 single point with band energies (18 atoms, 36 k-points, bands at 1 k-point): 7 s on 4 vCPUs (AMD EPYC).", "HSE06 single point with band energies (18 atoms, 36 k-points, bands at 2 k-points): 34 s on 16 vCPUs (AMD EPYC).", "HSE06 single point (72 atoms, 4 k-points, cell with vacuum): 53 min on 16 vCPUs (Intel Xeon).", "HSE06 single point (108 atoms, 3 k-points, cell with vacuum): 36 min on 32 vCPUs (AMD EPYC).", "Together these used 51 vCPU-hours.", "These runs were for 5 cuts of its faces together."]}}